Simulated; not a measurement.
{"formula": "BaAgAuGeSe4", "space_group": "C2", "property": "Bader charges", "method": {"name": "r²SCAN+rVV10, with Bader's analysis of the density", "program": "our DFT code", "known_error": "In our tests on over 100 crystals, our DFT code's and VASP's mean charges of an element differed by 0.01 e in the median, and by about 0.3 e at most, in perchlorates, where our DFT code's match a calculation with all the electrons."}, "notes": ["Sites are numbered by element in the order of the structure's list, and are given only where an element's atoms differ by 0.05 e or more.", "A Bader charge is not an oxidation state: in a salt it's usually smaller, and in an alloy it also counts how the atoms share the space.", "Our own script averages the atoms' charges, and gives any maximum of the density on a bond between two like atoms of a non-metal or metalloid to those atoms.", "The values leave out spin–orbit coupling.", "The remaining notes are on the crystal's structure and ground state.", "r²SCAN+rVV10 puts Cu's and Ag's filled d levels too high, so such a compound's gap is typically 0.6 to 1.1 eV too narrow, and can close."], "values": {"mean_charges_e": {"Ag": 0.3, "Ba": 1.51, "Au": -0.05, "Ge": 1.03, "Se": -0.7}, "charges_of_unlike_sites_e": {"Se1": -0.64, "Se2": -0.75}, "mean_basin_volumes_Å3": {"Ag": 22.4, "Ba": 27.9, "Au": 26.2, "Ge": 15.2, "Se": 31.0}}, "structure": {"cell": {"a": 9.983, "b": 8.336, "c": 6.89, "beta": 131.18}, "sites": [["Ag", "2a", 0, 0, 0], ["Ba", "2b", 0, 0.6793, 0.5], ["Au", "2a", 0, 0.3456, 0], ["Ge", "2b", 0, 0.175, 0.5], ["Se", "4c", 0.1827, 0.3394, 0.8778], ["Se", "4c", 0.1869, 0.0111, 0.4899]], "relaxed_in": "r²SCAN+rVV10", "starting_structure": "a calculated one from the Open Quantum Materials Database"}, "ground_state": {"method": "r²SCAN+rVV10", "program": "our DFT code", "energy_above_hull_meV_per_atom": 9, "magnetic_order": "none"}, "run_times": {"this_property": ["Our DFT code, r²SCAN+rVV10 single point with Bader charges (8 atoms, 180 k-points): 46 s on 4 vCPUs (AMD EPYC)."]}}